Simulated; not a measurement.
{"formula": "Ag2PbGeS4", "space_group": "Ama2", "property": "electronic permittivity and Born charges", "method": {"name": "HSE06 perturbation theory, with the ions held, on the structure from r²SCAN", "program": "dft", "known_error": "In our tests of HSE06 on 19 crystals without moments, the electronic permittivity was typically 2% from the measured one, and at worst 35% too low."}, "notes": ["The indices and the reflectance, at normal incidence, hold well below the gap and above the vibrations, and the polarisability is by Clausius and Mossotti's relation. A single permittivity is a mean over directions, and the single index and the reflectance follow from the mean electronic permittivity. The principal indices are listed lowest first, and the birefringence is their spread.", "Tensors have x along a and y in the plane of a and b, and a Born tensor is that of the atom at its site's listed position, with a row for each direction of the field. An element's sites are numbered in the structure's order.", "The structure's stability wasn't tested in HSE06.", "The values leave out spin–orbit coupling.", "The remaining notes are on the crystal's structure and ground state.", "r²SCAN puts Cu's and Ag's filled d levels too high, so such a compound's gap is typically 0.6 to 1.1 eV too narrow, and can close.", "With spin–orbit coupling a gap in r²SCAN is usually too narrow, so it needn't be nearer the real one than the gap without."], "caution": "Some of these results are doubtful; see the notes after them.", "structure": {"cell": {"a": 10.184, "b": 10.399, "c": 6.887}, "sites": [["Ag", "8c", 0.099, 0.117, 0], ["Pb", "4a", 0, 0, 0.484], ["Ge", "4b", 0.25, 0.2986, 0.4461], ["S", "4b", 0.25, 0.1172, 0.6148], ["S", "4b", 0.25, 0.4599, 0.6574], ["S", "8c", 0.0692, 0.3025, 0.2628]], "relaxed_in": "r²SCAN", "starting_structure": "a calculated one from the Materials Project"}, "values": {"electronic_permittivity": 7.16, "refractive_index": 2.68, "principal_refractive_indices": [2.642, 2.654, 2.731], "birefringence": 0.089, "reflectance_below_the_gap": 0.208, "electronic_polarisability_Å3_per_formula_unit": 29.3, "electronic_permittivity_tensor": [[7.46, 0, 0], [0, 7.04, 0], [0, 0, 6.98]], "born_charges_e": [{"site": "Ag", "mean": 1.06, "tensor": [[0.97, -0.3, 0.08], [-0.29, 0.98, 0.23], [0, 0.27, 1.24]]}, {"site": "Pb", "mean": 3.93, "tensor": [[4.51, 0.51, 0], [0.94, 3.73, 0], [0, 0, 3.56]]}, {"site": "Ge", "mean": 3.05, "tensor": [[3.13, 0, 0], [0, 3.31, -0.09], [0, 0.1, 2.7]]}, {"site": "S1", "mean": -2.7, "tensor": [[-3.62, 0, 0], [0, -2.61, 0.39], [0, 0.4, -1.87]]}, {"site": "S2", "mean": -1.93, "tensor": [[-1.81, 0, 0], [0, -1.92, -0.69], [0, -0.52, -2.05]]}, {"site": "S3", "mean": -2.24, "tensor": [[-2.08, 0.37, -0.87], [0.37, -2.24, 0.54], [-0.7, 0.54, -2.4]]}]}, "ground_state": {"method": "r²SCAN", "program": "dft", "energy_above_hull_meV_per_atom": 0, "magnetic_order": "none"}, "notes_on_the_results": {"notes": ["Those differ slightly, which adds to the error of any difference between the runs, and can by itself fail a check.", "The field's first k-mesh was too coarse, so HSE06's response is from a finer one."]}, "run_times": {"this_property": ["HSE06 single point (16 atoms, 16 k-points): 26 s on 16 vCPUs (AMD EPYC).", "HSE06 DFPT permittivity and Born charges with their ground state (16 atoms, 16 k-points): 13 min on 32 vCPUs (AMD EPYC).", "r²SCAN DFPT permittivity and Born charges with their ground state (16 atoms, 16 k-points): 84 s on 16 vCPUs (AMD EPYC).", "r²SCAN DFPT permittivity and Born charges with their ground state (16 atoms, 48 k-points, further k-points of its own for the field's response): 2.0 min on 4 vCPUs (Intel Xeon 6975P-C).", "HSE06 DFPT permittivity and Born charges with their ground state (16 atoms, 63 k-points, further k-points of its own for the field's response): 4.3 min on 32 vCPUs (AMD EPYC).", "Together these used 9.8 vCPU-hours."]}}